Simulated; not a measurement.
{"property": "XPS core-level shifts at a defect", "host": "quartz-type GeO₂", "formula": "GeO2", "space_group": "P3_121", "defect": "Mg on a site of Ge", "symbol": "Mg_Ge(-2)", "charge": -2, "series": ["Core-level shifts of the host's atoms around a guest on a site of Ge in quartz-type GeO₂"], "method": "Every value is calculated by DFT, and not measured, in the plane-wave PAW program VASP 6.6.1. The cell has 126 sites, on a lattice from r²SCAN in our DFT code, with one mean-value k-point, a cutoff of 410 eV, a finer grid for the density than usual and the PAW files Ge_d_GW, Mg_GW and O. The start is the lowest state of this charge in an earlier search of many sites, shapes and spins, in r²SCAN and HSE06. Its relaxation is in the meta-GGA r²SCAN, as a closed shell. That state's bonds, charges and core levels are used to choose at most three atoms, within 5.5 Å of the defect. On that structure, r²SCAN, the screened hybrid HSE06 and the GGA PBEsol give each one's binding energy as the difference of two total energies (ΔSCF), without and with a whole core hole. Its electron leaves the cell, the valence electrons relax, and the atoms and the other core electrons are held. The hole has no spin, and there is no spin–orbit coupling. Such an energy holds a constant of the PAW file, so only its shift is given, from a reference in the same supercell. Our own code aligns each cell with the perfect one by its far atoms' core levels, and takes out the potential of a charged defect's images, as Kumagai and Oba's point charges (Phys. Rev. B 89, 195205) in the crystal's calculated static permittivity. Bader charges are from critic2, with the smooth valence density summed in the whole density's basins, so they can differ from all-electron ones. The warm-ups start from neutral atoms' density, which in a charged cell draws a harmless warning from VASP's mixer (BRMIX).", "definitions": "A positive shift is to a higher binding energy. It's that between two peaks of one sample, with one Fermi level, in the limit of few defects. A defect that moves the Fermi level also moves all the peaks together, which isn't counted. A charged defect's own potential is counted, with no screening by free carriers or by a nearby defect of the other sign. The initial-state part is from the Kohn–Sham core level in the ground state, and the screening part is the rest, which is negative where the electrons screen the hole better than at the reference. The final state is the one that an SCF with a closed shell reached, and there are no satellites, widths or intensities. Few atoms lie beside a dilute defect, so a shift doesn't show that its peak could be seen. A small v is a vacancy.", "lab_check": "This method missed its lab check, whose mark was a mean miss of 25%. On 36 shifts of a host's atom with one or two known bonds changed, r²SCAN's mean miss was 0.63 eV, or 56% of the measured shifts' mean size (59% in HSE06 and 52% in PBEsol). Of the 34 that were measured at 0.3 eV or more, it gave 33 the right sign and 1 almost no shift, but it gave the smaller shift of Si–H in silicon the wrong sign. All are lines of O, C, Si, Ge or As, so no metal's line was checked, and none was measured at a lone defect in a bulk crystal. They are of the same bond at a surface, at an interface or in a film, where its strain, screening and charge differ. Our shift was too large in 13 of the 14 where our defect was charged (mostly O–H), and too small in 15 of the 22 where it was neutral. On 6 shifts between two forms of a guest, mostly in heavily doped or implanted samples, r²SCAN's mean miss was 2.55 eV (89%), with every sign right. Most of that miss is from two shifts in SiO₂ between forms of opposite charge, which it made about 2.5 times too large.", "known_error": "In our tests in r²SCAN, a cell about twice as large moved 35 shifts at 16 charged defects by a mean 0.02 eV (1.5% of their mean size) and at most 0.08, and 12 shifts at 6 neutral ones by a mean 0.04 eV (6%) and at most 0.15, at a deep defect in silicon. A cutoff of 600 eV with harder PAW files for the light elements moved 20 shifts by a mean 0.01 eV (0.7%). Like atoms' core levels in the perfect cells differ by up to 0.04 eV, and mostly by under 0.01, so a shift of under 0.1 eV means little. Searching 61 defects again, with three times the random moves, found a lower state at 7 of their 183 stable charges (4%).", "notes": ["Mg's own line isn't given, as this defect is the reference for Mg's other forms in this crystal."], "lines": [{"line": "O 1s", "atom": "O4", "which": "the O whose bonds the defect changes most, or one of several such, which is on or near a site of its own, 1.9 Å from the nearest part of the defect", "neighbours_in_r²SCAN": "1 Ge at 1.69 Å and 1 Mg at 1.93 Å", "Bader_charge_in_r²SCAN_e": -1.31, "against": "the line of O in the perfect crystal", "shift_eV": {"r²SCAN": -3.16, "HSE06": -3.27, "PBEsol": -3.08}, "agreement_between_methods": "The three methods agree on the sign. They span 0.19 eV, or 6% of their mean size.", "parts_in_r²SCAN_eV": {"initial_state": -3.17, "screening": 0.01}, "alignment_and_images_included_in_r²SCAN_eV": -1.1, "reference_sites_in_r²SCAN": [{"neighbours": "2 Ge at 1.75 to 1.76 Å", "Bader_charge_e": -1.26}]}, {"line": "Ge 2p", "atom": "Ge9", "which": "of the Ge at and around the defect, the one with the largest initial-state shift, which is on or near a site of its own, 3.2 Å from the nearest part of the defect", "neighbours_in_r²SCAN": "4 O at 1.69 to 1.79 Å", "Bader_charge_in_r²SCAN_e": 2.46, "against": "the line of Ge in the perfect crystal", "shift_eV": {"r²SCAN": -1.83, "HSE06": -1.87, "PBEsol": -1.79}, "agreement_between_methods": "The three methods agree on the sign. They span 0.08 eV, or 4% of their mean size.", "parts_in_r²SCAN_eV": {"initial_state": -1.85, "screening": 0.02}, "alignment_and_images_included_in_r²SCAN_eV": -1.07, "reference_sites_in_r²SCAN": [{"neighbours": "4 O at 1.75 to 1.76 Å", "Bader_charge_e": 2.52}]}], "structure_in_r²SCAN": {"shape": "One Mg lies on a 4-fold site of Ge, with 4 O at 1.92 to 1.93 Å.", "largest_force_eV_per_Å": 0.03, "nearest_and_most_shifted_atoms": {"columns": "atom, x, y and z (Å from the defect's middle), Bader charge (e), and initial-state shift (eV; Ge 2p and O 1s) from its own site in the perfect crystal, or for one of the defect's own atoms from its reference", "rows": ["Mg1 0.000 0.000 0.000 +1.67 –", "O2 1.845 0.219 -0.469 -1.32 -3.12", "O3 -0.726 1.712 0.466 -1.32 -3.12", "O4 -0.823 -0.855 -1.522 -1.31 -3.17", "O5 -0.330 -1.120 1.538 -1.31 -3.16", "Ge6 -1.681 1.897 1.848 +2.46 -1.83", "Ge7 2.487 -0.524 -1.844 +2.46 -1.84", "Ge8 0.681 -2.414 1.922 +2.46 -1.84", "Ge9 -2.446 -0.612 -1.904 +2.46 -1.85", "O10 -0.711 2.207 -2.405 -1.26 -1.11", "O11 2.273 0.478 2.422 -1.26 -1.10", "O12 1.756 -2.863 0.570 -1.26 -1.39", "O13 -3.369 0.097 -0.552 -1.26 -1.39", "O14 -2.759 0.595 2.389 -1.26 -1.28", "O15 1.902 -2.111 -2.382 -1.26 -1.29", "O16 2.281 3.109 1.399 -1.26 -0.94"]}, "primitive_cell_Å": ["4.9873 0.0000 0.0000", "-2.4936 4.3191 0.0000", "0.0000 0.0000 5.6746"], "supercell_matrix": [[0, 1, -2], [2, -1, 0], [-3, -2, 0]], "nearest_image_Å": 12.4}, "run_times": ["r²SCAN relaxation in VASP, with core levels and a triplet's single point (126 atoms): 1,494 s on 16 vCPUs (Intel Xeon).", "r²SCAN relaxation of the perfect cell in VASP, with core levels (126 atoms): 855 s on 16 vCPUs (AMD EPYC).", "r²SCAN single point in VASP, and its Bader charges in critic2, 2 runs (126 atoms): 492 to 512 s each on 16 vCPUs (AMD EPYC).", "r²SCAN single points without a core hole and with each, in VASP, from a semilocal warm-up, 3 runs (126 atoms): 599 to 968 s each on 16 vCPUs (AMD EPYC, Intel Xeon).", "HSE06 single point without a core hole, in VASP, from a semilocal warm-up, 2 runs (126 atoms): 1,032 to 1,327 s each on 16 vCPUs (AMD EPYC).", "HSE06 single point with a core hole, in VASP, from a semilocal warm-up, 4 runs (126 atoms): 1,083 to 1,567 s each on 16 vCPUs (AMD EPYC).", "PBEsol single points without a core hole and with each, in VASP, from a semilocal warm-up, 3 runs (126 atoms): 282 to 609 s each on 16 vCPUs (AMD EPYC).", "PBEsol single point without a core hole, in VASP, from a semilocal warm-up (126 atoms): 123 s on 16 vCPUs (AMD EPYC)."]}